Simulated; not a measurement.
{"formula": "W4Mo5Cr", "space_group": "P4/mmm", "property": "Bader charges", "method": {"name": "r²SCAN, with Bader's analysis of the density", "program": "our DFT code", "known_error": "In our tests on over 100 crystals, our DFT code's and VASP's mean charges of an element differed by 0.01 e in the median, and by about 0.3 e at most, in perchlorates, where our DFT code's match a calculation with all the electrons."}, "notes": ["Sites are numbered by element in the order of the structure's list, and are given only where an element's atoms differ by 0.05 e or more.", "A Bader charge is not an oxidation state: in a salt it's usually smaller, and in an alloy it also counts how the atoms share the space.", "Our own script averages the atoms' charges, and gives any maximum of the density on a bond between two like atoms of a non-metal or metalloid to those atoms.", "Electrons between the atoms, as in an electride, count as an atom's unless the density has a maximum there.", "The values leave out spin–orbit coupling.", "The remaining notes are on the crystal's structure and ground state.", "r²SCAN puts the magnetic metals Cr, Fe and Co too low in energy beside many of their compounds, so one that has been made can seem unstable, most of all where that element is among its competing phases."], "values": {"mean_charges_e": {"W": -0.08, "Mo": 0.02, "Cr": 0.23}, "charges_of_unlike_sites_e": {"Mo1": 0.06, "Mo2": 0.06, "Mo3": -0.05}, "mean_basin_volumes_Å3": {"W": 16.4, "Mo": 15.2, "Cr": 11.9}}, "structure": {"cell": {"a": 3.135, "c": 15.633}, "sites": [["W", "2g", 0, 0, 0.1016], ["W", "2g", 0, 0, 0.3047], ["Mo", "1c", 0.5, 0.5, 0], ["Mo", "2h", 0.5, 0.5, 0.2031], ["Mo", "2h", 0.5, 0.5, 0.4058], ["Cr", "1b", 0, 0, 0.5]], "relaxed_in": "r²SCAN", "starting_structure": "a calculated one from the Alexandria database"}, "ground_state": {"method": "r²SCAN", "program": "our DFT code", "energy_above_hull_meV_per_atom": 61, "magnetic_order": "none"}, "run_times": {"this_property": ["Our DFT code, r²SCAN single point with Bader charges (10 atoms, 576 k-points): 43 s on 4 vCPUs (AMD EPYC)."]}}